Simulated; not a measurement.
{"film": "amorphous In–Zn oxide (In:Zn = 1:3)", "defect": "one added H", "series": "Added H atoms in amorphous In–Zn oxide (In:Zn = 1:3), from site to site", "method": "Plane-wave PAW DFT in our DFT code, at the one k-point (¼, ¼, ¼) and at the film's own fixed lattice. r²SCAN found the structures, with the middle of a smooth cutoff at 330 eV in the searches and then at 540 eV. HSE06, DD-PBE0 and HISS are single points at those structures, at 510 eV. DD-PBE0 has 1/ε∞ = 0.252 of exact exchange, by the film's calculated ε∞, and HISS is a double range-separated hybrid. An even number of electrons was relaxed without spin, and then tested for a lower magnetic state in r²SCAN, but in the hybrids only at saddles with a narrow gap. \"HSE06, relaxed\" is no single point, but has each structure converged again in HSE06. At each charge DFT relaxed starting structures about the site, and for a full shell that stayed there a learned potential proposed more. The lowest form at the site was taken, which needn't be the lowest in the cell. Where hops were searched, it then settled, step by step, into any lower minimum that it reaches with its electrons kept, either over less than 0.2 eV or, if that minimum is no hop away, by a way no higher than its lowest hop. Values are for the settled form unless they say otherwise. H was searched throughout one sphere, of radius 3.5 Å about an O, so its forms lie at different places. At +1 it's a hydroxyl. At −1 it was searched as H⁻ on metal, and separately as a hydroxyl beside two electrons that metals trap within 4.2 Å of the H, and a level takes the lower of those in each method unless it says otherwise. That second search mostly began by drawing two metals together as the O between them made way. It had no learned potential, hops or settling, so how fast its form arises is unknown, and charge 0 wasn't started from it. A formation energy has the Fermi level at the conduction edge, counts O from ½O₂ and H from ½H₂ at rest, and has Kumagai and Oba's correction for a charge's images. A level (q/q′) is the Fermi level at which those charges tie. Levels are counted from the same method's conduction edge in the perfect cell, with its atoms at rest, so a negative one is in the gap and a positive one in the band. That edge is at Γ, from a 2×2×2 mesh. Electrons that spread over more than a quarter of the atoms are the band's, and give no value. Atoms' shares and charges, lengths and harmonic wavenumbers are r²SCAN's. A free energy adds the ideal gas and three modes for each atom that comes or goes, and no other change in the film's vibrations or edges. To see whether the glass itself had relaxed, each full shell's form was undone, with any missing O put back in the best of up to 25 holes. A form one hop away wasn't, and may include such a gain. It's the end of one of the lowest few hops, and others may end lower. In, Ga and Zn count as bonded to O within 2.65, 2.35 and 2.5 Å, and to H within 2.45, 2.2 and 2.25. A bond to O is broken or made if it passes that by 0.15 Å on both sides. Coordinates are in Å from the O, the vacant site, the H or the middle of two H.", "film's_making": "The film is modelled by 7 cubic, periodic and stoichiometric cells of 153 atoms, with no surface and no hydrogen of their own. A learned potential cooled each from a melt, at 30 K/ps from 1,900 to 700 K, at no pressure. Most compositions were cooled more slowly, but those like this one then tend to crystallise. 3 more of this film's cells were dropped for beginning to crystallise. r²SCAN relaxed the cells to zero pressure, though a cube keeps a shear stress of about 1 GPa, and aged them: it put a vacancy (neutral, and +2) or a proton at each O, or a hydride beside each metal atom, relaxed, undid that and relaxed again, and kept any form that was over 0.04 eV lower with no O–O or metal–metal bond. A wider search can still find lower ones. A sputtered or ALD film isn't made so, and its structure may differ.", "known_errors": "At 34 sites r²SCAN's search was repeated with twice the effort and another seed. Of their 60 forms, 49 kept their energy within 0.05 eV. Seven came out lower, by up to 0.4 eV (about 30% of r²SCAN's gap), and four higher, by up to 0.75. Forms in five compositions were relaxed again in cells eight times as large, in r²SCAN at the lower cutoff and with no new search. Some bare vacancies then gave their electrons to the band, and fell by 0.4 to 1.5 eV (30% of r²SCAN's gap or more), so the small cell can hold forms that a film wouldn't. They were all three neutral ones whose filled level lay within 0.3 eV of the conduction edge, three of 13 from there to 0.7, and seven of nine at +1 within 0.6, but none of 13 deeper forms. With electrons kept at the defect, 39 levels moved by 0.05 eV (root mean square; 4% of that gap), and 81 formation energies by 0.06, but 20 others, in which more than five atoms move over 0.5 Å, by 0.18 (15%). At the same structures, 16 r²SCAN levels differed in VASP by 0.04 eV, and 40 formation energies by 0.07 (root mean squares; 3 and 5% of the gap). From each method's conduction edge, 29 levels lay on average 0.57 eV higher in r²SCAN than in the RPA with G₀W₀'s edge, and 0.40 higher in HSE06 (19 and 14% of G₀W₀'s gap). DD-PBE0's and HISS's differed from the RPA's by 2 and 5% of it (root mean squares), though their gaps are 17% wider. Those tests were made before the hydroxyl was searched at −1. With about twice the starts its energy stayed within 0.05 eV at 17 of 24 sites, fell at six, by up to 0.3 eV (about 25% of r²SCAN's gap), and rose at one, by 0.4. A site then also starts from the whole cell's other minima, which lowered about one in eight, by a median of 0.3 eV and up to 1.2. Others may be missed by as much. In cells eight times as large, 20 forms with two electrons trapped beside one H were relaxed again too. Five of the nine whose filled level lay over r²SCAN's conduction edge or within 0.3 eV of it gave them to the band, but none of 11 deeper ones. With their electrons kept, their levels moved by 0.05 eV (root mean square; 3% of r²SCAN's gap). With the hydroxyl, 13 r²SCAN levels differed in VASP by 0.02 eV (2% of the gap), and 11 lay on average 0.57 eV over the RPA's, HSE06's 0.36 over, DD-PBE0's 0.04 under and HISS's 0.06 over (19, 12, 1 and 2% of G₀W₀'s gap). The correction for images puts its whole charge at the H, which by a model of two point charges lowers its level by about 0.02 eV.", "lab_check": "We found no measured thermodynamic level or formation energy of this defect in an amorphous film, so those and their trends with composition are unchecked. r²SCAN and HSE06 make H a shallow donor in crystalline ZnO, In₂O₃ and β-Ga₂O₃, as H or muonium is observed to be, while DD-PBE0 and HISS put its (+1/−1) level 0.3 eV under β-Ga₂O₃'s conduction edge. In dense amorphous InGaZnO₄ each method makes the lowest H⁺ stabler than the lowest H⁻ up to the conduction edge, in all eight cells, and in HSE06 no neutral atom was stable at any of 58 sites, as measured carriers and muons imply. A hydroxyl beside two trapped electrons, which was searched after that check, is stabler than the cell's lowest H⁺ at the edge in one of them in DD-PBE0 and HISS, and in none in r²SCAN or HSE06. With no bar set, H⁻'s filled level there (at the 50 or so sites where it stood out from the valence band) was on average 27% shallower in HSE06 than a measured state that grows with H but may be OH's, and 3 to 6% deeper in HISS and DD-PBE0. Five of hydrogen's harmonic wavenumbers in crystalline ZnO and In₂O₃ were 5.3% from measured ones in r²SCAN (root mean square, with the stretches' anharmonicity taken out), which just misses our bar of 5%. HSE06's gap of amorphous InGaZnO₄ is 21% under measured ones, and DD-PBE0's and HISS's are 8 to 9% over.", "cell": {"atoms": "In18 Zn54 O81", "side_Å": 12.35, "film's_density_g/cm³": 6.03}, "site": "cell 1, site 89, an O that was chosen at random, apart from its cell's others", "cell's_gap_eV": {"r²SCAN": 0.95, "HSE06": 2.07, "DD-PBE0": 2.78, "HISS": 2.97, "HSE06, relaxed": 2.12}, "calculated_static_permittivity_in_the_correction": 13.3, "charges": [{"charge": "+1", "starting_structures": "55, of which 12 went to another place or bonding", "hydrogen_is": "a hydroxyl", "hydrogen": [{"nearest_O_Å": 0.969, "next_O_Å": 2.31, "between_those_O_Å": 3.02, "nearest_O's_metals": "Zn at 1.98 Å (4 O), Zn at 2.05 Å (4 O), Zn at 2.21 Å (4 O)", "Bader_charge_e": 0.57}], "from_the_chosen_site_Å": 3.41, "film's_change": {"furthest_move": "Zn by 0.79 Å", "move_over_0.5_Å": "1 Zn", "bonds_broken": "1 Zn–O", "bonds_made": "1 Zn–O"}, "atoms_within_3.5_Å_xyz": "H 0.00 0.00 0.00; O -0.26 -0.93 0.06; O -1.18 1.89 0.61; Zn 0.20 -1.23 2.04; Zn -2.17 -0.93 -0.46; O 1.84 -0.27 -1.61; Zn 0.51 -1.61 -1.90; Zn 0.63 2.66 0.84; Zn 1.11 1.47 -2.24; Zn 2.77 -0.93 0.03; Zn -1.99 1.92 -1.23; O 0.01 0.54 2.99; O 2.17 -1.04 1.89; In -2.00 1.06 2.35; O -2.99 -0.50 1.25; O 1.73 2.72 -0.87; O -2.89 0.31 -1.80; O -0.57 2.49 -2.36", "H's_wavenumbers_cm⁻¹": [3690, 956, 611], "formation_energy_eV": {"r²SCAN": -1.07, "HSE06": -0.88, "DD-PBE0": -0.57, "HISS": -0.51, "HSE06, relaxed": -0.85}, "of_which_the_images'_correction_in_r²SCAN_eV": 0.11, "to_add_for_a_free_energy_eV": {"for its H, against 0.05 bar of H₂": {"100 °C": 0.44, "250 °C": 0.56}}}, {"charge": "0", "searched_without": "any start from the hydroxyl beside trapped electrons, which with one electron may be a form too, and the lowest", "starting_structures": "2, of which 2 gave electrons to the conduction band", "no_form": "r²SCAN found none here, and the hybrids weren't tried."}, {"charge": "−1", "searched_as": "H⁻ on metal", "starting_structures": "45, of which 5 went to another place or bonding and 9 gave electrons to the conduction band", "hydrogen_is": "H on metal", "hydrogen": [{"nearest_O_Å": 2.44, "its_metals": "Zn at 1.63 Å (4 O), Zn at 1.80 Å (3 O), Zn at 1.83 Å (4 O)", "Bader_charge_e": -0.43}], "from_the_chosen_site_Å": 2.1, "film's_change": {"furthest_move": "O by 0.57 Å", "move_over_0.5_Å": "1 O", "bonds_broken": "1 Zn–O"}, "atoms_within_3.5_Å_xyz": "H 0.00 0.00 0.00; Zn -1.25 -1.05 0.07; Zn 1.31 -0.73 1.01; Zn -1.05 1.46 -0.34; O -0.67 1.46 1.83; Zn 1.67 0.43 -1.76; O 0.53 1.95 -1.42; O 0.35 -2.37 0.65; O 2.64 0.14 -0.06; O -2.13 0.33 -1.55; O 0.95 -1.32 -2.36; O -2.17 -1.22 1.80; Zn 0.95 1.42 2.88; O 1.79 -0.40 2.86; O -2.30 -2.34 -0.91; In 0.41 -3.15 -1.27", "H's_wavenumbers_cm⁻¹": [1483, 1294, 669], "highest_filled_Kohn–Sham_level_with_over_8%_on_H,_where_near_or_over_the_valence_edge_eV": {"r²SCAN": -0.5, "HSE06": -1.47, "DD-PBE0": -2.17, "HISS": -2.27, "HSE06, relaxed": -1.5}, "formation_energy_eV": {"r²SCAN": 1.22, "HSE06": 1.08, "DD-PBE0": 0.76, "HISS": 0.67, "HSE06, relaxed": 1.05}, "of_which_the_images'_correction_in_r²SCAN_eV": 0.11, "to_add_for_a_free_energy_eV": {"for its H, against 0.05 bar of H₂": {"100 °C": 0.33, "250 °C": 0.45}}}, {"charge": "−1", "searched_as": "a hydroxyl beside two trapped electrons", "starting_structures": "101, of which 73 gave electrons to the conduction band, 8 went to another place or bonding and 1 trapped their charge elsewhere in the film, but the structure given came from the searches for H⁻ and its hops", "hydrogen_is": "a hydroxyl", "hydrogen": [{"nearest_O_Å": 0.989, "next_O_Å": 2.51, "between_those_O_Å": 2.93, "nearest_O's_metals": "Zn at 2.05 Å (4 O), In at 2.21 Å (6 O), Zn at 2.25 Å (5 O)", "Bader_charge_e": 0.48}], "trapped_electrons": {"of_the_highest_filled_level": "Zn with 3 O has 15% (and gains 0.45 e), Zn with 3 O has 15% (and gains 0.40 e)", "closest_of_those_metals": "Zn–Zn at 2.37 Å, against 2.62 in the perfect film"}, "from_the_chosen_site_Å": 3.46, "film's_change": {"furthest_move": "Zn by 1.13 Å", "move_over_0.5_Å": "2 Zn and 2 O", "bonds_broken": "4 Zn–O", "bonds_made": "3 Zn–O"}, "atoms_within_3.5_Å_xyz": "H 0.00 0.00 0.00; O -0.35 0.17 -0.91; Zn 0.55 1.27 1.49; Zn 0.36 -1.07 1.84; O -0.73 -2.33 0.58; Zn -1.89 1.52 -0.96; In -1.69 -1.57 -1.24; Zn 1.22 -0.64 -2.30; O 1.99 1.81 0.24; O 2.36 -1.40 -0.84; Zn 0.92 2.49 -1.37; Zn 3.09 0.25 -0.09; O -0.55 -1.21 -3.15; O -0.54 3.00 1.57; O 1.66 1.37 -2.71; O -2.88 0.18 -1.92", "H's_wavenumbers_cm⁻¹": [3128, 944, 742], "trapped_electrons'_Kohn–Sham_level_eV": {"r²SCAN": 0.41, "HSE06": 0.05, "DD-PBE0": -0.58, "HISS": -0.24, "HSE06, relaxed": -0.1}, "formation_energy_eV": {"r²SCAN": 1.13, "HSE06": 1.11, "DD-PBE0": 0.82, "HISS": 0.96, "HSE06, relaxed": 1.05}, "of_which_the_images'_correction_in_r²SCAN_eV": 0.11, "to_add_for_a_free_energy_eV": {"for its H, against 0.05 bar of H₂": {"100 °C": 0.41}}, "relaxed_at_+1,_in_r²SCAN_at_the_lower_cutoff": {"over_the_form_given_at_+1_eV": 0.49, "film's_furthest_atom_from_its_first_place_Å": 1.44}}], "level_(+1/−1)_from_the_conduction_edge_eV": {"r²SCAN": 1.1, "HSE06": 0.98, "DD-PBE0": 0.67, "HISS": 0.59, "HSE06, relaxed": 0.95}, "that_level_with_each_form_at_−1_eV": {"searched as H⁻ on metal": {"r²SCAN": 1.15, "HSE06": 0.98, "DD-PBE0": 0.67, "HISS": 0.59, "HSE06, relaxed": 0.95}, "searched as a hydroxyl beside two trapped electrons": {"r²SCAN": 1.1, "HSE06": 0.99, "DD-PBE0": 0.69, "HISS": 0.74, "HSE06, relaxed": 0.95}}, "stable_charge_at_the_conduction_edge,_before_any_hop": {"r²SCAN": "+1", "HSE06": "+1", "DD-PBE0": "+1", "HISS": "+1", "HSE06, relaxed": "+1"}, "those_methods_agree_on_it": true, "notes": ["In the second form at −1, in r²SCAN, HSE06, HISS and relaxed HSE06, the highest filled level lies over the conduction edge or within 0.3 eV of it, so in a larger cell the band may take its electrons."], "note_on_the_runs": "A run of rough relaxations has up to four, with the time of all and the steps of the longest.", "run_times": ["rough r²SCAN relaxations of a search, in our DFT code, 31 runs (153 to 154 atoms): 41 to 465 s each on 8 vCPUs (AMD EPYC, Intel Xeon).", "relaxations with a learned potential, and not DFT, 2 runs (154 atoms): 5 to 6 s each on one shared H100.", "r²SCAN relaxation and single point, in our DFT code, 5 runs (153 to 154 atoms): 200 to 299 s each on 8 vCPUs (AMD EPYC, Intel Xeon).", "single points in HSE06, DD-PBE0, HISS, with the search for lower states, in our DFT code, 3 runs (153 to 154 atoms): 35 to 46 s each on one H200.", "HSE06 relaxation and single point, in our DFT code, 3 runs (153 to 154 atoms): 18 s each on one H200.", "r²SCAN force constants by finite differences, in our DFT code, 3 runs (154 atoms): 185 to 401 s each on 8 vCPUs (AMD EPYC, Intel Xeon).", "the molecule H₂ in each method, in our DFT code (2 atoms): 55 s on one H200.", "rough r²SCAN relaxations of a search, in our DFT code, 28 runs (153 to 154 atoms): 111 to 2,280 s each on 4 vCPUs (AMD EPYC, Intel Xeon).", "single points in HSE06, DD-PBE0, HISS, with the search for lower states, in our DFT code (154 atoms): 643 s on 16 vCPUs (AMD EPYC).", "HSE06 relaxation and single point, in our DFT code (154 atoms): 462 s on 16 vCPUs (Intel Xeon).", "r²SCAN relaxation and single point, in our DFT code (153 atoms): 15 s on one H200.", "single points in r²SCAN, HSE06, DD-PBE0, HISS, with the search for lower states, in our DFT code (153 atoms): 107 s on one H200.", "single points in HSE06, with the search for lower states, in our DFT code (153 atoms): 33 s on one H200."]}